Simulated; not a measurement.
{"property": "binding of a point defect to a dislocation", "host": "GaSb", "host_structure": "zinc-blende", "dislocation": "30° Shockley partial", "burgers_vector": "1/6⟨112⟩, 2.50 Å long", "line": "⟨110⟩", "glide_plane": "{111}", "core": "Sb core", "form": "glide set, with its core atoms paired along the line", "defect": "Sb vacancy", "series": ["Substitutes for Sb, and its vacancy, at the 30° Shockley partial (Sb core) in GaSb, by defect", "Sb vacancy at the dislocations of GaSb, by dislocation"], "definition": "The defect's energy in the perfect crystal less that at its best place found at the core, each over the same cell without it, so that a positive value means attraction. The defect is defined by the atoms added and removed, and may take any shape. The main value has the Fermi level at the middle of each method's own gap, and on each side the charge that HSE06 makes stable there, among those found. The cores' own bands keep their filling.", "cell": "A periodic cell of 576 atoms, 17.3 Å long along the line, has two straight dislocations of opposite sign, joined by a ribbon of intrinsic stacking fault. Each lies 21 Å from the nearest other, and the cell was strained to cancel its mean stress, except along the line. The two cores are chemically unlike, and can carry opposite charges, which shifts each one's electrostatic potential. One dislocation takes the defect.", "method": "Plane-wave PAW DFT in our DFT code, at 0 K, with no vibrations or spin–orbit coupling. Every run has a cutoff of 330 eV (the middle of its fade, and below the program's default for many elements), with our DFT code's larger frozen core for Sb, and Gaussian smearing of 0.01 eV. r²SCAN relaxed the structures, at its own lattice. The values in HSE06 and a dielectric-dependent r²SCAN hybrid (6.4% exact exchange, which is 1/ε∞ in r²SCAN) are single points on those. Each supercell's energy follows our DFT code's search for lower electronic states, magnetic ones included. The reference is a perfect supercell of 576 atoms with the same length along the line. Forces are under 0.02 eV/Å, at the k-point (¼, ¼, ¼). Charged cells have Kumagai and Oba's correction, with r²SCAN's static permittivity (a mean of 16.8), and the two cells are aligned by the potential at the atoms farthest from the cores. A charge counts only where our own test finds its carriers bound to the defect, and not spread through the cell or along a core. A carrier that only a hybrid's own relaxation would trap is missed.", "search": "At the core the learned potential PET-MAD made 64 relaxations, from unlike sites and from random leaps. At each charge of the main search another learned potential relaxed 44 starts. In 160 more in all, a neighbour had filled the vacancy. DFT relaxed 39 structures: the lowest of those and some sites picked for their strain or bonding, and at other charges its own lowest and some with a bond opened. The perfect crystal was searched likewise, with 31 in DFT.", "known_errors": "This kind of calculation missed its small check against measurements. In Si, r²SCAN binds neutral O 44% and neutral B 90% more strongly than measured, and neutral Au 53% more weakly, though measurements average over sites. A weaker check of sites, mostly against images of nitride alloys, passed with 9 of 10: in eight cases in GaN, AlN and diamond (four from one experiment) r²SCAN puts the solute on the observed side of the core, as its size alone would, and in GaN it picks the dislocation that gathers more Al, but not the one that gathers more Mg. Binding energies in other hosts, and the charge levels, are unchecked. In 15 repeats, a cell with 1.8 times the atoms changed r²SCAN's binding by 0.025 eV (3%) on average, and by up to 0.08 eV (20%) for a charged dopant in GaAs. In 5, a longer line changed it by 0.016 eV (1%) on average. In 29 random cases, two searches from different seeds, one twice as wide and neither with exchanges of atoms, gave main values within 0.05 eV in 25. For a vacancy and an interstitial in SiC they differed by 0.6 and 0.7 eV (19 and 66%). In 6 cases the energy at some charge differed by over 0.1 eV, so the other charges and the levels are less sure. On 67 bindings in 14 semiconductors, r²SCAN in VASP differed by 0.024 eV (2%) on average, and at most by 0.18 eV (43%), for Cu in InP. That leaves out five in which VASP ended in another spin state, and those in which it gave no value. In 58 tests of r²SCAN, PBEsol and RPBE on small cells, these settings gave forces within 0.5% of those at 600 eV with the default cores.", "doubts": ["A charged defect's binding here includes the electrostatic potential of a charged line, which depends on the distance to the other core, and in a real crystal on its screening.", "Some of these results are doubtful; see the notes after them."], "charge": {"at_the_core": -1, "in_the_perfect_crystal": -3}, "binding_energy_eV": {"r²SCAN": 1.16, "HSE06": 1.34, "dielectric-dependent r²SCAN hybrid": 1.18}, "agreement": "All find attraction. They span 0.18 eV, or 15% of their mean size.", "by_charge": {"+3": {"r²SCAN at the core": "leaves holes in a band", "r²SCAN in the perfect crystal": "4 Ga at 3.20 Å from the defect's middle, 0.0 μB, and metastable, as freeing carriers to a band gains 0.62 eV"}, "+2": {"r²SCAN at the core": "not calculated", "r²SCAN in the perfect crystal": "4 Ga at 2.55–3.08 Å from the defect's middle, 1.0 μB, and metastable, as freeing carriers to a band gains 0.44 eV"}, "+1": {"r²SCAN at the core": "1 Ga + 1 Sb at 2.44–2.63 Å from the defect's middle, 0.0 μB, and metastable, as freeing carriers to a band gains 0.18 eV", "r²SCAN in the perfect crystal": "2 Ga at 2.06–2.09 Å from the defect's middle, 0.0 μB"}, "0": {"r²SCAN at the core": "leaves holes in a band", "r²SCAN in the perfect crystal": "3 Ga at 1.54–2.30 Å from the defect's middle, 1.0 μB, and metastable, as freeing carriers to a band gains 0.28 eV"}, "−1": {"r²SCAN at the core": "3 Ga + 1 Sb at 2.07–2.69 Å from the defect's middle, 0.0 μB", "r²SCAN in the perfect crystal": "3 Sb at 2.31–2.35 Å from the defect's middle, 0.0 μB", "binding_eV": {"r²SCAN": 1.15, "HSE06": 1.55}}, "−2": {"r²SCAN at the core": "3 Sb + 1 Ga at 2.36–2.76 Å from the defect's middle, 0.9 μB", "r²SCAN in the perfect crystal": "3 Sb at 2.31–2.36 Å from the defect's middle, 1.0 μB", "binding_eV": {"r²SCAN": 1.2, "HSE06": 1.28}}, "−3": {"r²SCAN at the core": "3 Sb + 1 Ga at 2.36–2.75 Å from the defect's middle, 0.0 μB", "r²SCAN in the perfect crystal": "3 Sb at 2.31–2.32 Å from the defect's middle, 0.0 μB", "binding_eV": {"r²SCAN": 1.25, "HSE06": 1.33}}}, "charge_levels": {"about": "Transitions between the charges that count, in eV above the perfect crystal's valence edge, so with no shallow, hydrogen-like ones. HSE06 has only the charges that r²SCAN makes stable in or near its gap, at the core or in the crystal. The core's are given only within the window in which the clean core stays neutral, as judged by the clean array's bands and by opening a bond to trap two carriers.", "r²SCAN": {"crystal's_gap": 0.42, "in_the_perfect_crystal": {"+1/−1": 0.01, "−1/−2": 0.16, "−2/−3": 0.27}, "window": [0.09, 0.36], "at_the_core": {"−2/−3": 0.23}, "binding_eV_with_the_Fermi_level_at_the_window's_ends": [1.15, 1.25]}, "HSE06": {"crystal's_gap": 0.78, "in_the_perfect_crystal": {"+1/−2": 0.33, "−2/−3": 0.36}, "window": [0.1, 0.65], "at_the_core": {"−1/−3": 0.39}, "binding_eV_with_the_Fermi_level_at_the_window's_ends": [0.99, 1.33]}}, "by_place": {"about": "r²SCAN's binding at each unlike place that it relaxed, with the charge +1 there and in the perfect crystal. It leaves out 3 where the defect didn't hold that charge or the other dislocation changed, which may be lower.", "columns": ["x from the core's middle (Å)", "y", "the clean site's volume (% over the crystal's)", "nearest atoms", "binding (eV)"], "rows": [[-0.2, -1.2, 8.0, "1 Ga + 1 Sb at 2.44–2.63 Å from the defect's middle", 0.95], [-0.1, -1.2, 8.7, "2 Ga + 1 Sb at 2.49–3.07 Å from the defect's middle", 0.87], [-0.1, -1.2, 8.7, "3 Ga + 1 Sb at 2.91–3.57 Å from the defect's middle", 0.76], [10.6, 9.6, 0.1, "2 Ga at 2.08 Å from the defect's middle", 0.03, "between the dislocations"]]}, "structures_in_r²SCAN": {"about": "Of the main states. Atoms are given in Å from the middle of the defect, with z along the line, and at the core y normal to {111}. The crystal's nearest neighbours are 2.66 Å apart.", "clean_core": {"period_ang": 8.67, "in_8.67_ang_of_line": {"rings_of_3_4_5_or_7_atoms": {"5": 3}, "atoms_without_their_four_usual_neighbours": {"Sb bonded to 3 Ga and 1 Sb": 2}}, "shortest_and_longest_bonds_ang": {"Ga–Sb": [2.61, 2.76], "Sb–Sb": [2.93, 2.93]}, "least_and_greatest_bond_angle_deg": [92, 123]}, "at_the_core": {"ang_from_the_core's_middle": 1.2, "side": "the extra half-plane's (compressed)", "clean_site's_Voronoi_volume_percent_over_the_crystal's": 8.0, "clean_site's_neighbours": {"Ga": 3, "Sb": 1}, "electron's_potential_energy_at_the_clean_site_over_the_far_atoms'_eV": -0.37, "nearest_atoms": "3 Ga + 1 Sb at 2.07–2.69 Å from the defect's middle", "ang_off_its_site": 0.01, "host_atoms_that_moved_over_0.3_bonds": 1, "moment_added_to_the_cell_muB": 0.0, "charge_correction_eV": 0.04, "atoms": ["Ga 0.32 -1.88 -0.80", "Ga 1.83 0.47 -1.12", "Ga -2.23 1.04 0.10", "Sb -0.20 0.12 2.68", "Sb 3.54 0.15 0.99", "Sb 1.26 -3.31 1.31", "Sb -2.20 -3.15 -0.48", "Ga 2.22 1.02 3.12", "Sb -3.21 0.18 -2.37", "Sb -1.83 3.69 0.22", "Sb 1.90 3.35 -1.56", "Ga 0.00 -2.39 3.47", "Sb -3.73 0.20 2.09", "Sb 1.27 -3.30 -2.93", "Ga 0.74 4.51 0.51", "Ga 3.75 -2.47 1.24", "Ga -3.65 -2.45 1.68"]}, "in_the_perfect_crystal": {"nearest_atoms": "3 Sb at 2.31–2.32 Å from the defect's middle", "moment_added_to_the_cell_muB": 0.0, "charge_correction_eV": 0.34, "shape": "An atom of the other element has filled the vacancy, which leaves an antisite and a vacancy of that element.", "atoms": ["Sb 1.05 -0.80 1.90", "Sb 1.05 -0.80 -1.90", "Sb -0.06 2.32 0.00", "Ga -2.81 -0.99 0.00", "Ga -3.60 0.00 -2.08", "Ga -3.60 0.00 2.08", "Ga -2.40 -3.40 0.00", "Ga 2.33 3.47 0.00", "Ga 3.58 -0.06 -2.16", "Ga 3.58 -0.06 2.16", "Ga -1.18 3.52 -2.06", "Ga 0.09 -0.06 -4.24", "Ga 0.09 -0.06 4.24", "Ga -1.18 3.52 2.06", "Ga 1.27 -3.41 2.19", "Ga 1.27 -3.41 -2.19"]}}, "notes_on_the_results": {"doubts": ["Our DFT code warned of gap_may_close in HSE06 and the dielectric-dependent r²SCAN hybrid."]}, "run_times": ["r²SCAN relaxation of the host alone in the dipole's cell, with a search for lower electronic states, in our DFT code (576 atoms): 65 s on one H100.", "a search of a defect's sites and shapes, with the learned potential PET-MAD, 2 runs (576 atoms): 175 to 317 s each on 16 vCPUs (AMD EPYC, Intel Xeon).", "r²SCAN relaxation of the defect in the dipole's cell, with a search for lower electronic states, in our DFT code, 39 runs (575 atoms): 57 to 244 s each on one H100.", "relaxations with a learned potential, and not DFT, 23 runs (575 atoms): 3 to 18 s each on one shared H100.", "HSE06 single point of the defect in the dipole's cell, with a search for lower electronic states, in our DFT code, 4 runs (575 atoms): 134 to 158 s each on one H100.", "HSE06 single point of the host alone in the dipole's cell, with a search for lower electronic states, in our DFT code (576 atoms): 136 s on one H100.", "r²SCAN relaxation of carriers that the clean core traps, in the dipole's cell, with a search for lower electronic states, in our DFT code, 2 runs (576 atoms): 65 to 72 s each on one H100.", "HSE06 single point of carriers that the clean core traps, in the dipole's cell, with a search for lower electronic states, in our DFT code (576 atoms): 144 s on one H100.", "dielectric-dependent r²SCAN hybrid single point of the defect in the dipole's cell, with a search for lower electronic states, in our DFT code (575 atoms): 180 s on one H100.", "dielectric-dependent r²SCAN hybrid single point of the host alone in the dipole's cell, with a search for lower electronic states, in our DFT code (576 atoms): 178 s on one H100.", "r²SCAN relaxation of the host alone in the perfect supercell, with a search for lower electronic states, in our DFT code (576 atoms): 57 s on one H100.", "r²SCAN relaxation of the defect in the perfect supercell, with a search for lower electronic states, in our DFT code, 31 runs (575 atoms): 57 to 207 s each on one H100.", "HSE06 single point of the defect in the perfect supercell, with a search for lower electronic states, in our DFT code, 5 runs (575 atoms): 133 to 1,211 s each on one H100.", "HSE06 single point of the host alone in the perfect supercell, with a search for lower electronic states, in our DFT code (576 atoms): 136 s on one H100.", "dielectric-dependent r²SCAN hybrid single point of the defect in the perfect supercell, with a search for lower electronic states, in our DFT code (575 atoms): 178 s on one H100.", "dielectric-dependent r²SCAN hybrid single point of the host alone in the perfect supercell, with a search for lower electronic states, in our DFT code (576 atoms): 161 s on one H100."]}